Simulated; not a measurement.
{"film": "amorphous InGaZnO₄ of low density (5.53 g/cm³)", "defect": "two H in an oxygen vacancy", "method": "Plane-wave PAW DFT in VASP 6.6.1, with the potentials In_d, Ga_d_GW, Zn, O and H, at 450 eV, in a periodic amorphous cell of about 72 metal atoms, made self-consistent at the one k-point (¼, ¼, ¼). Each run begins with a rough one in PBEsol, which in a charged cell gives a BRMIX warning, as it starts from neutral atoms. Every run is a single point at a structure that r²SCAN relaxed in our DFT code, in a cell that a learned potential had quenched. A defect's structure is a minimum from a search about one site. It needn't be the lowest there, nor its charge the stable one. The cell has one defect for about 100 O, and a uniform background cancels any charge. Its O are matched to the perfect film's by the least movement, which also names any vacant site, and a distance from the defect is from the nearest of that site and its H. r²SCAN and LAK are meta-GGAs, and HSE06 is a screened hybrid. A shift is a core electron's binding energy, as XPS sees it, less its element's mean in the perfect cell. An initial-state shift has no hole, and is that of the depth of r²SCAN's 1s level, for the metals too. A shift with the hole comes from the cost in total energy of taking an electron from one atom's O 1s, In 3d, Ga 2p or Zn 2p shell and out of the cell, while the valence electrons relax, without spin, and the atoms and the other core electrons are held. That cost less the 1s level's depth is set against its mean over eight O, or two atoms of that metal, drawn at random from the perfect cell, and the difference is added to the initial-state shift. A defect's cell is aligned with the perfect one on the levels of the half of the atoms that lie furthest from the defect. The atoms described are any hydroxyl's O, the nearest metal to any H on metal and, where electrons are trapped, the nearby metal or pair of metals whose spheres gain most s electrons in r²SCAN. Beside an H, those must also match the metals that hold the electrons in our DFT code. If that leaves no O or no metal, the most changed one is added, which is that within 4 Å whose 1s level the defect moves most, up or down. In, Ga and Zn count as bonded to O within 2.65, 2.35 and 2.5 Å, and to H within 2.45, 2.2 and 2.25, and H to O within 1.3.", "film's_making": "The film is modelled by 8 cubic, periodic and stoichiometric cells of 168 atoms, with no surface and no hydrogen of their own. A learned potential cooled each from a melt, at 10 K/ps from 1,900 to 700 K, in a swollen box that it then released, which left it less dense, with wider voids. r²SCAN relaxed the cells to zero pressure, though a cube keeps a shear stress of about 1 GPa, and aged them: it put a vacancy (neutral, and +2) or a proton at each O, or a hydride beside each metal atom, relaxed, undid that and relaxed again, and kept any form that was over 0.04 eV lower with no O–O or metal–metal bond. A wider search can still find lower ones. A sputtered or ALD film isn't made so, and its structure may differ.", "known_errors": "An initial-state shift can have the wrong sign beside a defect: in our first 450 or so defects, r²SCAN's hole added 0.4 to 1.0 eV at a hydroxyl, and took 0.3 to 1.0 eV from a metal with trapped electrons, 0.2 ± 0.1 from a hydride's metal and 0.1 ± 0.2 from an O beside a vacancy. Beside a charged defect that was alone, with no free carriers, the shifts would be roughly 0.2 eV higher for each positive charge and lower for each negative one, which can be 100% of them, and that isn't added. The few drawn atoms leave the zero of the shifts with a hole unsure by about 0.04 eV, or 8% of a shift of 0.5 eV. In five defects' cells, a cutoff of 600 eV or four k-points moved r²SCAN's shifts by at most 0.01 eV, or 2% of their mean size. Between gases, such shifts were within about 5% of those of PySCF with all electrons, though each metal had only two or three gases. No larger cell was tried, and no second code has repeated a film.", "lab_check": "Against hydroxyls' measured O 1s shifts in eight crystalline hydroxides and oxyhydroxides, r²SCAN's were 14% (0.16 eV) off on average, mostly too small, which passes our bar of 25%. LAK's and HSE06's were 12% off. In amorphous InGaZnO₄, ZnGa₂O₄ and ZnAl₂O₄, seven separations of O 1s from a metal's line, less the same in that metal's own oxide, were 92% (0.23 eV) off in r²SCAN, which misses that bar, though the sources themselves scatter by 0.1 to 0.3 eV. The shifts of metal–metal bonds in GaSe and InSe had the right sign and were 33% too small, but are too few for a test. No shift at a vacancy or a hydride was checked.", "series": "XPS shifts: pairs of H in oxygen vacancies in amorphous InGaZnO₄ of low density (5.53 g/cm³)", "cell": {"name": "cell 3, site 116", "atoms_with_no_defect": "In24 Ga24 Zn24 O96", "side_Å": 13.13, "film's_density_g/cm³": 5.53}, "charge": "0", "hydrogen_is": "two H on metals", "metals_about_the_vacant_site_in_the_perfect_film": "GaZn2", "atoms_within_4_Å_of_the_defect_or_described_below,_by_their_numbers_in_this_cell,_xyz_in_Å": "the vacant site: 1.21 -1.44 1.16; H 167: 0.00 0.00 0.00; H 168: 1.74 -1.13 1.61; Ga 45: 1.68 -1.01 3.23; Zn 60: 1.65 0.04 0.34; Zn 55: -0.75 1.33 -0.78; O 104: 3.21 -2.48 0.11; Zn 54: 1.81 -3.78 0.30; O 163: 1.92 -2.73 3.82; O 134: 2.22 1.56 1.30; O 158: -0.09 -0.55 3.59; O 97: -0.10 1.03 -2.63; O 80: 3.00 -0.04 4.03; O 166: -0.01 3.00 -0.15; O 78: 2.82 0.12 -1.26; O 126: -2.75 1.68 -0.69; O 119: 4.75 -1.83 2.80; Zn 53: 0.66 -4.01 3.20; O 100: 0.73 -4.73 1.47; Ga 47: 4.70 -2.65 1.18; Zn 64: 1.69 0.52 -2.88; Ga 41: 1.00 2.93 1.36; O 144: -2.70 0.59 2.15; Ga 35: 4.63 0.15 3.15; O 114: 0.92 -3.79 -1.63; In 9: 3.44 -1.79 -1.89; O 161: 5.06 0.74 1.44; In 1: -1.20 1.25 3.42; O 155: -1.42 -1.76 -3.21; Ga 33: -1.17 0.03 -3.75; O 136: -1.36 -3.57 3.29; O 125: -0.26 2.93 2.70", "about_this_form": ["The film doesn't go back once this defect is undone, so its changes include a lasting rearrangement."], "atoms": [{"line": "O 1s of atom 155", "is": "the most changed O within 4 Å", "neighbours_(and_how_many_O_each_metal_has)": "Ga at 1.88 Å (4 O), Zn at 2.00 Å (4 O), In at 2.15 Å (6 O)", "from_the_defect_Å": 3.93, "in_the_perfect_film": "Ga at 1.93 Å (4 O), Zn at 2.11 Å (4 O), Zn at 2.12 Å (4 O), In at 2.24 Å (6 O)", "moved_from_there_Å": 0.24, "initial-state_shift_in_r²SCAN_eV": -0.31, "of_which_the_change_from_the_perfect_film_eV": -0.7, "shift_with_the_hole_eV": {"r²SCAN": -0.48, "LAK": -0.48, "HSE06": -0.49}}, {"line": "Zn 2p of atom 60", "is": "the nearest metal to an H on metal", "neighbours": "O at 1.89 and 1.98 Å; H at 1.69 and 1.73 Å; nearest metal Zn at 2.95 Å", "from_the_defect_Å": 1.69, "in_the_perfect_film": "O at 1.87, 1.88 and 1.93 Å; nearest metal Ga at 3.03 Å", "moved_from_there_Å": 0.55, "initial-state_shift_in_r²SCAN_eV": 0.53, "of_which_the_change_from_the_perfect_film_eV": 0.45, "shift_with_the_hole_eV": {"r²SCAN": 0.08, "LAK": 0.01, "HSE06": 0.08}}, {"line": "Ga 2p of atom 45", "is": "the nearest metal to an H on metal", "neighbours": "O at 1.83, 1.83 and 1.86 Å; H at 1.63 Å; nearest metal Zn at 3.09 Å", "from_the_defect_Å": 1.63, "in_the_perfect_film": "O at 1.83, 1.83, 1.85 and 1.85 Å; nearest metal Zn at 3.03 Å", "moved_from_there_Å": 0.37, "initial-state_shift_in_r²SCAN_eV": -0.24, "of_which_the_change_from_the_perfect_film_eV": 0.43, "shift_with_the_hole_eV": {"r²SCAN": -0.4, "LAK": -0.44, "HSE06": -0.4}}], "other_atoms_within_4_Å": {"columns": "the atom (and its neighbours), its distance from the defect in Å, its initial-state shift in r²SCAN, and the change in that from the perfect film, in eV", "rows": ["Zn 55 (3 O and 1 H, was 3 O) 1.71 0.06 -0.86", "O 104 (InGaZn) 2.49 0.21 0.33", "Zn 54 (4 O) 2.56 0.11 0.48", "O 163 (GaZn2) 2.73 -0.48 0.12", "O 134 (InGaZn) 2.75 -0.76 -0.28", "O 158 (InGaZn) 2.76 -0.10 0.16", "O 97 (GaZn2) 2.82 -0.22 -0.57", "O 80 (Ga2Zn) 2.95 -0.43 -0.17", "O 166 (GaZn2) 3.01 -0.61 -0.47", "O 78 (InZn3) 3.09 0.20 0.08", "O 126 (GaZn2) 3.29 0.04 0.36", "O 119 (Ga3) 3.31 -0.23 -0.07", "Zn 53 (4 O) 3.32 -0.29 0.11", "O 100 (GaZn2) 3.34 -0.38 0.08", "Ga 47 (4 O) 3.35 0.06 0.12", "Zn 64 (4 O, was 5 O) 3.37 0.02 0.02", "Ga 41 (4 O) 3.38 -0.65 -0.29", "O 144 (InGaZn) 3.50 -0.15 0.12", "Ga 35 (5 O) 3.52 -0.31 -0.09", "O 114 (GaZn3) 3.66 0.44 -0.06", "In 9 (5 O) 3.79 0.11 0.20", "O 161 (InGa2) 3.82 -0.04 -0.15", "In 1 (5 O) 3.83 -0.11 0.03", "Ga 33 (4 O) 3.93 -0.32 -0.46", "O 136 (InZn3) 3.96 0.05 0.06", "O 125 (In2Ga) 3.99 -0.19 -0.14"]}, "initial-state_shifts_in_r²SCAN_of_the_cell's_95_O": {"mean_change_from_the_perfect_film_of_the_17_within_4_Å_eV": -0.08, "greatest_eV": {"here": 0.81, "at_the_same_sites_in_the_perfect_film": 0.8}, "number_over_+0.8_eV": {"here": 1, "at_the_same_sites_in_the_perfect_film": 1}}, "mean_seconds_for_one_hole_on_16_vCPUs,_with_the_last_two_starting_from_r²SCAN's_orbitals": {"the start in PBEsol": 273, "r²SCAN": 428, "LAK": 444, "HSE06": 2574}, "run_times": ["r²SCAN ground state, with core levels and field gradients, in VASP, 2 runs (168 to 169 atoms): 683 to 896 s each on 16 vCPUs (AMD EPYC).", "single points with a core hole in r²SCAN, then LAK, then HSE06, in VASP, 3 runs (169 atoms): 3,458 to 3,937 s each on 16 vCPUs (AMD EPYC, Intel Xeon).", "LAK ground state, with core levels and field gradients, in VASP (169 atoms): 723 s on 16 vCPUs (Intel Xeon).", "HSE06 ground state, with core levels and field gradients, in VASP (169 atoms): 2,171 s on 16 vCPUs (Intel Xeon)."]}